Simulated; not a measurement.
{"material": "amorphous SiO₂/largely crystalline HfO₂ with an oxide layer of 75% Pb and 25% Sr", "family": "dipole layers between amorphous silica and largely crystalline hafnia", "design": {"dopant": "Pb", "codopant": "Sr", "share": 25}, "added_cations_1e14_per_cm2": {"Pb": 5.44, "Sr": 1.81}, "method": "Learned potentials made this structure. NEP89 quenched the two films, and PET-MAD relaxed them, and then, with every mass set to 25 u, melted the middle of the stack at 5000 K, held it at 3200 K for 4.5 ps, cooled it to 1400 K in 9 ps and then to 100 K, and relaxed it. r²SCAN at 500 eV (PAW, Γ point, dipole correction) then relaxed it for up to 12 steps, towards 0.12 eV/Å. Atoms tagged 0 stayed where the potentials put them, and those tagged 2 moved as one body. The undoped stacks' and crystalline oxides' values were calculated beforehand in the DFT code, with the same PAW files. A threshold shift is the vacuum step of a blank, which is the same stack with a layer of HfO₂, less this stack's.", "check_against_measurements": "This method missed its check: for six elements, differences between mean shifts were 0.32 V off, where 0.25 was allowed and predicting no change gives 0.44. That supports a large change's direction, and not its size. The other quantities are unchecked. No measured shift was compared for Pb. Measured with Sr alone, in other stacks: the most negative of five caps of unknown dose (Kirsch et al., Applied Physics Letters, 2008), whose shifts were 0.25 to 0.6 V in size (Sivasubramani et al., VLSI Symposium 2007).", "limits": "There is no silicon channel, gate metal or fixed charge, and the layer was put at the interface by hand. The potentials have no explicit long-range electrostatics. PET-MAD's energies favour large dipoles more than r²SCAN's do, so it probably exaggerates differences between layers. The slab's free faces can set its gap. The melt's height is fixed by an assumed volume for each oxide, which the added thickness mostly repeats.", "note": "This is one small glass. Its step scatters from glass to glass by 0.6 to 1.2 V, depending on the layer, so only the mean of many is a prediction. A state's shares are as the DFT code divides it among the atoms, and another division would give other shares.", "zero_of_the_shifts": "The blank only adds HfO₂ to HfO₂, which should shift nothing, yet its vacuum step lies 0.26 ± 0.05 V from that of the stack with no layer, for an unknown cause. So the zero of these shifts is unsure by about that much, and those from the blank were mostly more negative than the measured ones.", "threshold_shift_of_all_cells_V": {"mean": -1.01, "standard_error": 0.082, "cells": 128, "mean_from_the_stack_with_no_layer": -0.745}, "r2SCAN": {"vacuum_step_hafnia_less_silica_eV": -1.149, "slab_gap_eV": 3.533, "highest_filled_state_shares": {"Si": 0.01, "O": 0.76, "Hf": 0.03, "Pb": 0.19, "Sr": 0.01}, "lowest_empty_state_shares": {"Si": 0.0, "O": 0.38, "Hf": 0.22, "Pb": 0.39, "Sr": 0.0}, "threshold_shift_V": 0.188, "largest_force_left_eV_per_angstrom": 0.232, "dopants": {"Pb": {"effective_coordination_number": 3.17, "oxygen_bond_angstrom": 2.328, "share_of_its_oxygens_on_Si": 0.28, "share_of_its_oxygens_on_Hf": 0.72}, "Sr": {"effective_coordination_number": 5.31, "oxygen_bond_angstrom": 2.551, "share_of_its_oxygens_on_Si": 0.5, "share_of_its_oxygens_on_Hf": 0.6}}, "Si_O_Si_bridges": 43, "oxygens_on_one_Si": 10, "O_O_bonds": 0}, "structure_from_the_learned_potentials": {"cell_angstrom": [10.5, 10.5, 29.0], "elements": "Si O Si O O Si Si O Si O O O O Si O Si O O O O Si O Si O O Si Si Si O O O O Si O O Si O O O Si O O O Si O Si O O O O O O O Si Si O O O O O O O Si Si Si O Si O O Si O O Hf Hf Hf Hf Hf O O O Hf Hf O Hf Hf O O O O O O Hf O O O O O O Hf Hf O Hf O O O O O O Hf O O O Hf O Hf O Hf Hf O O O O O Hf O Hf O O O O O Hf Hf O Hf Hf O O O O O O O O Pb O Pb O O O O Pb O O O Pb Sr Pb Pb Sr", "tags": "1111001010010000000001011110000101010010101000101011001100011111111100112221222221112211211212121111121211121212221211212212121212211221211121221111111111111111", "positions_angstrom": [[7.126, 4.746, 8.883], [5.454, 2.015, 11.552], [1.475, 1.79, 11.008], [4.804, 7.039, 13.769], [0.617, 8.298, 5.52], [5.634, 7.336, 8.201], [5.546, 3.616, 11.157], [6.863, 6.361, 8.65], [2.202, 6.895, 16.323], [8.092, 10.269, 7.596], [0.619, 5.64, 5.656], [4.954, 7.902, 9.56], [3.835, 1.949, 5.03], [0.667, 4.243, 6.486], [4.625, 6.351, 7.375], [8.202, 0.136, 6.002], [4.425, 3.103, 7.271], [7.179, 9.641, 5.19], [0.771, 4.534, 8.084], [8.822, 2.155, 8.231], [4.677, 1.736, 8.11], [5.837, 4.011, 9.593], [8.435, 2.931, 6.864], [2.859, 9.495, 9.077], [8.728, 6.025, 12.197], [2.576, 4.661, 11.096], [4.255, 1.075, 11.008], [1.352, 7.004, 6.116], [7.817, 1.752, 5.879], [5.42, 7.312, 5.028], [9.778, 3.491, 6.164], [0.495, 9.124, 10.166], [3.579, 0.453, 5.673], [6.725, 4.24, 12.044], [2.006, 3.444, 6.053], [3.764, 8.791, 10.211], [9.753, 10.49, 5.522], [1.272, 7.04, 7.75], [2.698, 7.958, 11.1], [5.799, 8.831, 5.595], [4.572, 9.963, 11.055], [2.869, 7.014, 5.568], [2.849, 1.295, 11.796], [7.788, 0.97, 8.645], [6.238, 1.427, 8.434], [0.658, 9.84, 6.018], [8.316, 4.575, 9.98], [2.009, 0.063, 5.463], [0.507, 6.548, 10.137], [0.725, 9.852, 7.627], [7.994, 0.39, 10.116], [9.248, 1.326, 14.111], [3.978, 0.544, 7.251], [3.627, 3.347, 5.876], [1.045, 7.825, 11.043], [1.252, 1.046, 9.589], [5.976, 8.555, 7.188], [4.214, 4.76, 5.277], [7.401, 4.099, 7.387], [1.987, 5.364, 12.393], [0.333, 7.91, 12.454], [3.939, 1.691, 9.539], [8.284, 4.607, 11.65], [1.3, 5.86, 8.889], [10.088, 2.335, 13.175], [1.647, 3.361, 10.754], [1.322, 10.024, 9.088], [9.217, 3.473, 12.368], [4.566, 9.791, 5.112], [4.319, 6.324, 5.772], [0.263, 1.415, 11.984], [2.687, 5.432, 9.645], [6.78, 4.521, 22.44], [9.368, 2.768, 23.538], [4.117, 9.77, 23.531], [4.902, 6.318, 15.644], [9.37, 9.768, 23.536], [8.221, 1.021, 23.964], [5.371, 6.269, 21.955], [2.65, 6.27, 22.151], [1.534, 4.521, 22.442], [1.71, 6.451, 19.747], [1.507, 4.51, 20.314], [7.178, 8.115, 17.486], [9.367, 6.267, 23.538], [5.412, 4.524, 23.914], [9.386, 1.154, 19.67], [5.748, 6.549, 17.632], [0.161, 8.023, 23.904], [5.459, 4.452, 15.447], [4.33, 4.355, 18.876], [1.534, 8.021, 22.434], [1.044, 2.853, 18.117], [8.22, 4.521, 23.966], [7.532, 9.071, 12.808], [0.16, 4.516, 23.912], [0.865, 7.589, 15.715], [9.252, 4.259, 19.649], [10.202, 7.919, 17.399], [0.068, 2.809, 19.85], [8.779, 8.625, 16.233], [6.783, 8.016, 22.436], [8.543, 6.506, 17.809], [2.647, 2.773, 22.154], [8.629, 1.453, 16.974], [10.236, 7.23, 19.5], [3.879, 1.752, 19.165], [0.122, 2.763, 21.956], [5.555, 2.767, 19.768], [7.902, 6.267, 22.144], [6.592, 4.585, 20.289], [5.368, 2.779, 21.955], [6.784, 1.021, 22.436], [2.647, 9.771, 22.143], [10.498, 9.897, 19.789], [5.41, 1.022, 23.903], [3.004, 3.041, 17.977], [7.692, 0.688, 18.478], [8.221, 8.014, 23.964], [6.915, 7.366, 19.901], [7.896, 2.772, 22.15], [2.97, 8.024, 23.961], [1.331, 0.918, 20.329], [4.118, 2.772, 23.541], [1.615, 8.413, 20.4], [1.531, 1.02, 22.437], [6.636, 1.136, 20.301], [2.97, 1.019, 23.962], [6.359, 7.923, 15.596], [0.119, 9.772, 21.951], [5.411, 8.021, 23.907], [8.615, 6.106, 19.761], [5.3, 6.088, 19.531], [2.97, 4.524, 23.971], [4.119, 6.271, 23.54], [5.851, 8.682, 13.84], [5.37, 9.766, 21.948], [6.459, 2.457, 18.042], [0.752, 9.553, 17.971], [3.621, 7.071, 19.661], [0.126, 6.266, 21.957], [3.071, 2.209, 16.256], [0.161, 1.016, 23.91], [7.893, 9.768, 22.154], [0.065, 5.878, 13.539], [4.897, 10.22, 14.483], [9.428, 9.493, 14.007], [2.874, 5.554, 15.687], [4.081, 4.184, 11.568], [6.234, 9.868, 17.774], [1.511, 6.455, 17.774], [8.23, 8.775, 10.642], [8.701, 9.29, 18.76], [3.498, 7.851, 16.429], [0.736, 2.994, 14.114], [7.399, 3.506, 16.314], [3.168, 3.609, 14.18], [3.618, 9.699, 19.925], [4.15, 10.275, 16.488], [0.342, 1.508, 16.143]]}, "structure_after_r2SCAN": {"cell_angstrom": [10.5, 10.5, 29.0], "elements": "Si O Si O O Si Si O Si O O O O Si O Si O O O O Si O Si O O Si Si Si O O O O Si O O Si O O O Si O O O Si O Si O O O O O O O Si Si O O O O O O O Si Si Si O Si O O Si O O Hf Hf Hf Hf Hf O O O Hf Hf O Hf Hf O O O O O O Hf O O O O O O Hf Hf O Hf O O O O O O Hf O O O Hf O Hf O Hf Hf O O O O O Hf O Hf O O O O O Hf Hf O Hf Hf O O O O O O O O Pb O Pb O O O O Pb O O O Pb Sr Pb Pb Sr", "tags": "1111001010010000000001011110000101010010101000101011001100011111111100112221222221112211211212121111121211121212221211212212121212211221211121221111111111111111", "positions_angstrom": [[7.11, 4.75, 8.87], [5.41, 2.067, 11.532], [1.416, 1.861, 10.982], [4.419, 7.86, 13.717], [0.617, 8.298, 5.52], [5.634, 7.336, 8.201], [5.515, 3.662, 11.142], [6.863, 6.361, 8.65], [1.7, 7.581, 16.274], [8.092, 10.269, 7.596], [0.619, 5.64, 5.656], [4.959, 7.969, 9.549], [3.835, 1.949, 5.03], [0.667, 4.243, 6.486], [4.625, 6.351, 7.375], [8.202, 0.136, 6.002], [4.425, 3.103, 7.271], [7.179, 9.641, 5.19], [0.771, 4.534, 8.084], [8.822, 2.155, 8.231], [4.677, 1.736, 8.11], [5.814, 4.026, 9.576], [8.435, 2.931, 6.864], [2.864, 9.601, 9.122], [8.604, 6.175, 12.16], [2.554, 4.729, 11.06], [4.194, 1.133, 11.017], [1.352, 7.004, 6.116], [7.817, 1.752, 5.879], [5.42, 7.312, 5.028], [9.778, 3.491, 6.164], [0.489, 9.13, 10.134], [3.579, 0.453, 5.673], [6.68, 4.316, 12.027], [2.006, 3.444, 6.053], [3.75, 8.827, 10.22], [9.753, 10.49, 5.522], [1.272, 7.04, 7.75], [2.679, 7.962, 11.051], [5.799, 8.831, 5.595], [4.538, 10.0, 11.141], [2.869, 7.014, 5.568], [2.763, 1.295, 11.736], [7.788, 0.97, 8.645], [6.238, 1.427, 8.434], [0.658, 9.84, 6.018], [8.294, 4.614, 9.968], [2.009, 0.063, 5.463], [0.478, 6.544, 10.118], [0.725, 9.852, 7.627], [7.99, 0.42, 10.12], [9.274, 1.628, 14.158], [3.978, 0.544, 7.251], [3.627, 3.347, 5.876], [1.022, 7.836, 11.007], [1.16, 1.097, 9.576], [5.976, 8.555, 7.188], [4.214, 4.76, 5.277], [7.401, 4.099, 7.387], [1.958, 5.51, 12.313], [0.321, 7.958, 12.413], [3.92, 1.703, 9.526], [8.229, 4.729, 11.622], [1.285, 5.867, 8.878], [10.116, 2.577, 13.161], [1.645, 3.425, 10.722], [1.298, 10.07, 9.095], [9.208, 3.656, 12.331], [4.566, 9.791, 5.112], [4.319, 6.324, 5.772], [0.208, 1.577, 11.993], [2.694, 5.472, 9.602], [6.327, 5.825, 22.293], [8.914, 4.072, 23.392], [3.664, 11.074, 23.384], [4.542, 7.388, 15.656], [8.916, 11.072, 23.389], [7.767, 2.326, 23.817], [4.918, 7.573, 21.809], [2.196, 7.574, 22.004], [1.08, 5.825, 22.296], [1.274, 7.732, 19.718], [1.069, 5.77, 20.209], [6.778, 9.419, 17.306], [8.913, 7.571, 23.391], [4.958, 5.828, 23.768], [9.063, 2.426, 19.407], [5.318, 7.913, 17.572], [-0.293, 9.327, 23.758], [5.119, 5.51, 15.532], [3.974, 5.696, 18.755], [1.08, 9.326, 22.288], [0.782, 4.105, 17.92], [7.766, 5.825, 23.82], [7.226, 9.493, 12.696], [-0.293, 5.82, 23.766], [0.307, 8.105, 15.587], [8.886, 5.501, 19.429], [9.8, 8.904, 17.261], [-0.246, 4.105, 19.644], [8.453, 9.741, 16.067], [6.329, 9.32, 22.29], [8.061, 7.728, 17.709], [2.193, 4.077, 22.008], [8.223, 2.828, 16.798], [9.743, 8.495, 19.375], [3.469, 3.179, 19.012], [-0.331, 4.067, 21.81], [5.148, 4.112, 19.627], [7.448, 7.571, 21.998], [6.239, 5.937, 20.154], [4.914, 4.083, 21.808], [6.33, 2.325, 22.29], [2.193, 11.076, 21.996], [10.006, 11.061, 19.605], [4.956, 2.326, 23.757], [2.706, 4.442, 17.606], [7.268, 2.028, 18.312], [7.767, 9.318, 23.817], [6.501, 8.682, 19.833], [7.442, 4.077, 22.003], [2.517, 9.329, 23.815], [0.97, 2.12, 20.142], [3.664, 4.077, 23.394], [1.111, 9.704, 20.272], [1.078, 2.325, 22.29], [6.223, 2.44, 20.138], [2.517, 2.323, 23.816], [5.958, 8.987, 15.439], [-0.334, 11.076, 21.804], [4.958, 9.325, 23.761], [8.129, 7.32, 19.671], [4.848, 7.44, 19.459], [2.516, 5.828, 23.825], [3.665, 7.576, 23.394], [5.445, 9.518, 13.574], [4.916, 11.071, 21.801], [6.146, 3.831, 17.958], [0.281, 10.637, 17.778], [3.139, 8.337, 19.523], [-0.328, 7.57, 21.811], [2.965, 3.141, 16.2], [-0.293, 2.32, 23.764], [7.44, 11.072, 22.008], [-0.064, 6.059, 13.497], [4.587, 11.16, 14.185], [9.236, 9.9, 13.856], [2.446, 6.125, 16.032], [4.062, 4.268, 11.561], [5.872, 11.218, 17.443], [1.042, 7.516, 17.782], [8.06, 8.823, 10.723], [8.21, 10.593, 18.598], [2.916, 8.614, 16.107], [0.753, 3.32, 14.029], [7.221, 4.865, 16.329], [3.198, 4.353, 14.143], [2.992, 11.365, 19.69], [3.785, 11.332, 16.182], [-0.006, 2.303, 16.235]]}, "run_times": ["melt and quench of 2 cells with the learned potential PET-MAD, 64 runs (160 atoms): 2,044 to 4,398 s each on 4 vCPUs (AMD EPYC, Intel Xeon).", "r²SCAN relaxation, 128 runs (160 atoms): 132 to 1,260 s each on 16 vCPUs (AMD EPYC, Intel Xeon).", "HSE06 single point, 4 runs (160 atoms): 402 to 963 s each on 16 vCPUs (AMD EPYC, Intel Xeon)."]}